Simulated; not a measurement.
{"formula": "FeRh4Zn2Ga", "space_group": "P4/mmm", "property": "plasma frequency and Fermi velocity", "method": {"name": "r²SCAN", "program": "The DFT code and BoltzTraP2 26.3.1", "known_error": "In our tests on 28 metals, its plasma frequencies missed the measured ones by 13% in the median and were mostly too high, most of all in the magnets Fe and FeSn, at 1.7 and 2.6 times the measured."}, "notes": ["BoltzTraP2 interpolated the bands from 189 irreducible k-points. The sums over the Fermi surface are at 300 K, without spin–orbit coupling. The plasma frequency is Drude's, unscreened. All electrons are taken to have one mean free path λ, which isn't calculated. Correlations that make electrons heavier are left out.", "These are the figures of the magnetic order that is given, and can change much with that order.", "The remaining notes are on the crystal's structure and ground state.", "r²SCAN puts the magnetic metals Cr, Fe and Co too low in energy beside many of their compounds, so one that has been made can seem unstable, most of all where that element is among its competing phases.", "r²SCAN can give a metal moments that are too large, or that the real one lacks, and can choose the wrong order."], "values": {"plasma_frequency_eV": 4.97, "rms_fermi_velocity_1e5_m_per_s": 6.17, "resistivity_times_mean_free_path_1e-16_ohm_m2": 13.5, "lowest_plasma_frequency_eV": 4.78, "highest_plasma_frequency_eV": 5.06, "resistivity_times_mean_free_path_along_best_axis_1e-16_ohm_m2": 13.2, "resistivity_times_mean_free_path_along_worst_axis_1e-16_ohm_m2": 14.1, "spin_polarisation_of_current_percent": 26}, "structure": {"cell": {"a": 4.22, "c": 5.978}, "sites": [["Fe", "1a", 0, 0, 0], ["Rh", "4i", 0, 0.5, 0.251], ["Zn", "1b", 0, 0, 0.5], ["Zn", "1c", 0.5, 0.5, 0], ["Ga", "1d", 0.5, 0.5, 0.5]], "relaxed_in": "r²SCAN", "starting_structure": "a calculated one from the Open Quantum Materials Database"}, "ground_state": {"method": "r²SCAN", "program": "dft", "energy_above_hull_meV_per_atom": 12, "magnetic_order": "ferromagnetic"}, "notes_on_the_results": {"notes": ["The plasma frequency is 5.06 eV in the ab plane and 4.78 along c, with a root mean square of 4.97.", "The resistivity times λ is 13.2 × 10⁻¹⁶ Ω m² in the ab plane and 14.1 along c, with a harmonic mean of 13.5.", "The mean plasma frequency is 3.94 eV for the majority spin and 3.02 eV for the minority spin, which add in squares. In these sums the two spins have 0.19 and 0.14 states per eV and atom, with root-mean-square velocities of 6.50 and 5.71 × 10⁵ m/s. With one relaxation time, the current's spin polarisation is 26%, in favour of the majority spin."]}, "run_times": {"this_property": ["r²SCAN single point with band energies, 3 runs (8 atoms, 1,152 k-points, spin-polarised): from 13 s (bands at 75 k-points) to 21 s (bands at 320 k-points) on 16 vCPUs (AMD EPYC), summing to 48 s.", "BoltzTraP2, band interpolation and Boltzmann transport, 2 runs (8 atoms, 12 bands): 27 s (189 irreducible k-points) and 30 s (75 irreducible k-points) on 4 vCPUs (AMD EPYC).", "Together these used 17 vCPU-minutes."]}}